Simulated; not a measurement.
{"step": "CH3C(C)O* → CH3CC* + O*", "face": "RuAl(100)", "about": "Part of a network of reactions for the thermal atomic layer deposition of RuAl on itself. The slab was cut from the crystal at rev-vdW-DF2's lattice (a = 2.993 Å), and is 8.8 Å thick, with its lowest 57% of atoms held and Al outermost. In rev-vdW-DF2 it had the lowest surface energy of 8 endings of 5 low-index faces that aren't polar, each in its smallest cell, at chemical potentials midway between those of the film's equilibria with its two neighbouring solids. In rev-vdW-DF2's tests of this slab with Cl, CO and an adatom, a finer k-mesh than the energies' moved an energy of adsorption by up to 0.02 eV (0.9%), a wider cell (where the site was the same) by 0.02 eV (0.9%), and more held layers by 0.02 eV (1.2%), where the percentages are of those energies' mean size.", "method": "Plane-wave PAW DFT in our DFT code. rev-vdW-DF2 made the structures and vibrations, from starts that learned potentials proposed, and r²SCAN+rVV10, optB88-vdW and RPBE are single points on those structures. optB88-vdW is close kin to rev-vdW-DF2, so their agreement shows little, and RPBE has no dispersion, so it binds large fragments too weakly. A star marks what is adsorbed. Each fragment is alone in its cell on a clean face, where a film that grows is crowded and rough. Energies are electronic, with no zero-point energy unless they say so. The slab is Al48Ru36, with its lowest 48 atoms held, in a cell of 1.07 nm² by 27.5 Å, with a dipole correction. Its k-mesh is 2×2 shifted for structures and 3×3 for energies, which are extrapolated from a Gaussian smearing of 0.2 eV. Each energy had a search for lower electronic states. rev-vdW-DF2's also tested for a magnet, and the other methods have spin only where it found one. Wavenumbers are with the slab held still, so by the reduced mass the stretch of a bond to one of its atoms is too low, by up to about half where that atom is much the lighter. Reactants and products are each at their lowest found, and apart, from runs that aren't among those timed here. Atoms count as bonded within 1.22 times the sum of their covalent radii plus 0.1 Å, and hollows of different stacking aren't told apart.", "search": "The learned potential PET-MAD began 18 scans and 40 guesses with the bonds half made, and refined the lowest, which it also tried at 24 other places. Another learned potential climbed from 32 copies of the lowest tops. DFT tried 3 of the lowest paths, and a lower one may exist. Moves between sites and conformers are taken to be faster than the step. One calculator jumped between all these structures, which is the likely cause of any warning on its trajectory's energy.", "known_errors": ["Against 15 barriers of small molecules on Ru, Rh, Ir and NiAl, derived from measurements (three are those of functionals that match molecular beams, one of them RPBE), the mean absolute error was 0.41 eV (46% of the mean size) in rev-vdW-DF2, 0.50 (55%) in r²SCAN+rVV10, 0.35 (39%) in optB88-vdW and 0.16 (18%) in RPBE. On average rev-vdW-DF2 put the 7 from the gas 0.56 eV (77%) too low, the 5 splittings on the surface 0.29 eV (31%) too low and the 3 recombinations 0.28 eV (22%) too high. In rev-vdW-DF2, 29 differences between them of over 0.2 eV (0.87 on average) were 58% off, and 86% had the right sign. So rev-vdW-DF2 missed our pass mark (0.2 eV and 25%, with differences under 50% off and 85% right in sign). RPBE met it. Trends between faces are barely tested. No measured case had a halogen, a precursor or a large ligand, or was on Mo or a silicide.", "A random 162 steps were searched again on PET-MAD alone, about three times as hard and from another seed. In rev-vdW-DF2 its top was over 0.1 eV lower (about 14% of a typical barrier) in 24, and that much higher in 11. Only 10 of the lower ones were converged saddles that lead to the products, and those were at most 0.5 eV lower.", "As a test of the program alone, VASP made r²SCAN+rVV10 single points on the same structures for 1099 steps of smaller fragments without spin. Its barriers differed from our DFT code's by a mean 0.004 eV (0.6% of their mean size), and by at most 0.03."], "outcome": "The top is a saddle that was converged on DFT's forces, with a negative curvature along its mode. DFT relaxations from its two sides gave the structures before and after it. Those could stop at 0.05 eV/Å, so either may be a shelf and no true minimum.", "top_above_the_reactants_eV": {"rev-vdW-DF2": 1.47, "r²SCAN+rVV10": 1.63, "optB88-vdW": 1.32, "RPBE": 1.5, "range": "0.31 eV, 21% of their mean size (0.31 eV without RPBE)"}, "reaction_energy_eV": {"rev-vdW-DF2": 0.34, "r²SCAN+rVV10": 0.55, "optB88-vdW": 0.21, "RPBE": 0.31, "range": "0.34 eV, 96% of their mean size (0.34 eV without RPBE)", "signs": "agree"}, "rates": {"about": "By transition-state theory, at kT/h over the highest in free energy of the top and the two sides, with no tunnelling, diffusion or count of equivalent paths. Where two fragments meet, a constant is per site, and is to be multiplied by both coverages. The adsorbate's atoms vibrate harmonically on a rigid slab, with imaginary modes and those under 50 cm⁻¹ raised to that, which understates the entropy of what is loosely bound.", "°C": [200, 300, 400], "forward": {"rev-vdW-DF2_zero_point_change_to_the_top_eV": -0.07, "rev-vdW-DF2_prefactor_over_the_top_at_300_°C_per_s": "7.2e+12", "log10_rate_constant_per_s": {"rev-vdW-DF2": [-2.1, 0.6, 2.4], "r²SCAN+rVV10": [-3.9, -0.9, 1.2], "optB88-vdW": [-0.5, 1.9, 3.5], "RPBE": [-2.5, 0.3, 2.2], "range": [3.4, 2.8, 2.3], "range_without_RPBE": [3.4, 2.8, 2.3]}}, "backward": {"rev-vdW-DF2_zero_point_change_to_the_top_eV": 0.0, "rev-vdW-DF2_prefactor_over_the_top_at_300_°C_per_s": "2.4e+12", "log10_rate_constant_per_s": {"rev-vdW-DF2": [0.2, 2.4, 3.9], "r²SCAN+rVV10": [0.8, 2.9, 4.3], "optB88-vdW": [0.5, 2.6, 4.0], "RPBE": [-0.3, 1.9, 3.5], "range": [1.1, 1.0, 0.8], "range_without_RPBE": [0.6, 0.5, 0.4]}}}, "in_rev-vdW-DF2": {"apart": {"CH3C(C)O*": "C to 3 Al and 1 Ru; O to 1 Al", "CH3CC*": "C to 4 Al and 1 Ru; C to 1 Al", "O*": "O to 2 Al"}, "along_the_path": {"before": {"eV_against_the_top_on_the_structures_mesh": -1.5, "parting_C2–O7_Å": 1.33, "bonded": "C to 3 Al and 1 Ru; O to 1 Al"}, "top": {"eV_against_the_top_on_the_structures_mesh": 0.0, "parting_C2–O7_Å": 1.8, "bonded": "C to 2 Al; O to 2 Al"}, "after": {"eV_against_the_top_on_the_structures_mesh": -0.91, "parting_C2–O7_Å": 3.41, "bonded": "C to 2 Al; C to 1 Al; O to 2 Al"}}, "at_the_top": {"bonds_to_the_slab_Å": {"C1–Al(s)": [1.99, 2.18], "O7–Al(s)": [1.85, 1.88]}, "own_bonds_Å": {"C1–C2": 1.3, "C2–C3": 1.48, "C3–H4": 1.1, "C3–H5": 1.1, "C3–H6": 1.1}, "bader_charge_e": -2.39, "bader_charges_e": {"C1": -0.98, "C2": -0.13, "C3": 0.06, "H4": 0.03, "H5": 0.01, "H6": 0.04, "O7": -1.41}, "work_function_eV": {"clean": 3.36, "with_it": 3.59}, "largest_move_of_a_slab_atom_Å": 0.21, "wavenumbers_cm-1": "449i 77 129 174 215 258 306 363 453 481 525 935 995 1015 1343 1408 1415 1701 2910 2981 3026", "structure_Å": "C1 0.00 0.00 1.65; C2 -0.56 1.04 2.18; C3 -0.41 2.01 3.28; H4 0.49 1.79 3.87; H5 -0.35 3.05 2.90; H6 -1.30 1.97 3.94; O7 -2.06 1.66 1.38; Al(s) -0.45 -1.21 0.14; Al(s) 1.11 1.13 0.14; Al(s) -1.46 2.84 0.09; Al(s) -2.93 0.55 0.14"}}, "run_times": ["a search for a fragment's poses with the learned potential PET-MAD (91 atoms): 760 s on 16 vCPUs (AMD EPYC).", "a search for a step's saddles with the learned potential PET-MAD (91 atoms): 783 s on 16 vCPUs (AMD EPYC).", "rev-vdW-DF2 search for a saddle and its ends in our DFT code, with the learned potential PET-MAD choosing the steps, 2 runs (91 atoms): 753 to 928 s each on 16 vCPUs (AMD EPYC, Intel Xeon).", "rev-vdW-DF2 relaxation of a slab in our DFT code (84 atoms): 28 s on 16 vCPUs (AMD EPYC).", "rev-vdW-DF2 single point on a slab in our DFT code, with a search for lower electronic states, 3 runs (84 to 91 atoms): 16 to 359 s each on 16 vCPUs (AMD EPYC).", "r²SCAN+rVV10 single point on a slab in our DFT code, with a search for lower electronic states, 2 runs (84 to 91 atoms): 105 to 214 s each on 16 vCPUs (AMD EPYC).", "optB88-vdW single point on a slab in our DFT code, with a search for lower electronic states, 2 runs (84 to 91 atoms): 30 to 77 s each on 16 vCPUs (AMD EPYC).", "RPBE single point on a slab in our DFT code, with a search for lower electronic states, 2 runs (84 to 91 atoms): 25 to 60 s each on 16 vCPUs (AMD EPYC, Intel Xeon).", "searches for saddles and their ends with a learned potential, and not DFT (91 atoms): 19 s on one shared H100.", "rev-vdW-DF2 force constants of an adsorbate by finite differences in our DFT code, 2 runs (91 atoms): 402 to 486 s each on 16 vCPUs (AMD EPYC)."]}